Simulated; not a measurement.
{"formula": "Rb3Sc3SnSe8", "space_group": "R-3m", "property": "electric field gradients and quadrupole couplings", "method": {"name": "r²SCAN+rVV10", "program": "dft", "known_error": "In our tests on 74 crystals, 83 quadrupole couplings of various elements lay typically 10% from the measured ones, and within 25% four times in five, though small ones can be far off."}, "notes": ["The gradients are for atoms at rest. Vzz is the tensor's principal value of largest size. A coupling is the size of eQVzz/h, for the isotope's tabulated quadrupole moment Q (Stone, IAEA, INDC(NDS)-0833, 2021). A site's number counts its element's sites in the structure's order.", "Spin–orbit coupling is left out, which can move the gradients at and beside Sn. In our tests it moved some heavy elements' by next to nothing, and Bi's in Bi₂Se₃ by over half.", "The remaining notes are on the crystal's structure and ground state.", "With spin–orbit coupling a gap in r²SCAN+rVV10 is usually too narrow, so it needn't be nearer the real one than the gap without."], "caution": "The crystal's structure or ground state is in some doubt; see the notes after the results.", "structure": {"cell": {"a": 7.881, "c": 24.044}, "sites": [["Rb", "9d", 0.5, 0, 0.5], ["Sc", "9e", 0.5, 0, 0], ["Sn", "3a", 0, 0, 0], ["Se", "6c", 0, 0, 0.2713], ["Se", "18h", 0.1662, 0.8338, 0.604]], "relaxed_in": "r²SCAN+rVV10", "starting_structure": "a calculated one from the Alexandria database"}, "values": {"sites": {"Rb": {"Vzz_1e21_V_per_m2": -6.84, "asymmetry": 0.54, "isotope": "87Rb", "quadrupole_coupling_size_MHz": 22.1, "highest_NQR_line_MHz": 11.6}, "Sc": {"Vzz_1e21_V_per_m2": 0.33, "asymmetry": 0.57, "Vzz_axis": "at 87° to its shortest bond (to Se)", "isotope": "45Sc", "quadrupole_coupling_size_MHz": 1.77, "highest_NQR_line_MHz": 0.366}, "Sn": {"Vzz_1e21_V_per_m2": -1.64, "asymmetry": 0.0}, "Se1": {"Vzz_1e21_V_per_m2": -0.3, "asymmetry": 0.0}, "Se2": {"Vzz_1e21_V_per_m2": 19.5, "asymmetry": 0.03}}}, "ground_state": {"method": "r²SCAN+rVV10", "program": "dft", "energy_above_hull_meV_per_atom": 16, "magnetic_order": "none"}, "notes_on_the_results": {"notes": ["The remaining notes are on the crystal's structure and ground state.", "In r²SCAN+rVV10, a gap as narrow as this crystal's is often half the real one, or less."]}, "run_times": {"this_property": ["r²SCAN+rVV10 single point with electric field gradients (15 atoms, 108 k-points): 38 s on 4 vCPUs (Intel Xeon)."]}}